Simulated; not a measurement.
{"formula": "BaNiCo3O8", "space_group": "R-3m", "property": "phonon spectrum", "method": {"name": "harmonic phonons by finite displacements in r²SCAN+U", "program": "The DFT code for the forces and phonopy 4.13 for the interpolation, with our own scripts for the force constants and sums", "known_error": "In our tests of r²SCAN on magnetic insulators, mostly with a U, the highest optical frequency at Γ, without any longitudinal shift, was typically 1% from the measured one and at worst 35% (17 crystals), and the entropy, which lacks the spins' part, up to 22% too low (4)."}, "notes": ["The force constants are from frozen waves at 4 distinct wavevectors, on a superlattice that is at least 11 Å across.", "The sums over the modes are given whether or not the crystal survives to each temperature, and leave out anharmonicity, thermal expansion and the spins' part.", "The forces are those of its calculated ferrimagnetic order at 0 K.", "An instability between the calculated wavevectors could be missed, as could a weak one to a uniform strain.", "The Debye temperature is that of a Debye spectrum with the same mean frequency, and can lie far from the usual one, which rests on the sound waves.", "Wavevectors q are in the reciprocal axes of the conventional cell.", "The remaining notes are on the crystal's structure and ground state.", "In our tests on oxides, the gap in r²SCAN with a U missed measured ones by 0.5 eV on average, and was about as often too wide as too narrow.", "r²SCAN+U can choose the wrong magnetic order, or give one to a crystal that really has none."], "caution": "Some of these results are doubtful; see the notes after them.", "values": {"has_imaginary_modes": false, "highest_frequency_cm-1": 665, "optical_frequencies_at_gamma_cm-1": [58, 58, 150, 204, 256, 256, 263, 271, 271, 399, 399, 400, 400, 435, 442, 449, 450, 450, 466, 466, 499, 499, 513, 513, 516, 533, 550, 550, 550, 573, 593, 593, 598, 607, 607, 641], "frequencies_at_zone_boundary_cm-1": {"q = (0, 0, 3/2)": [34, 34, 56, 56, 110, 166, 206, 257, 257, 263, 272, 272, 389, 389, 399, 399, 436, 441, 449, 449, 450, 469, 469, 498, 498, 508, 513, 513, 533, 554, 554, 571, 572, 592, 592, 597, 609, 609, 665], "q = (1/2, 0, 1/2)": [50, 66, 94, 142, 156, 158, 181, 205, 238, 240, 266, 308, 320, 324, 381, 404, 450, 466, 470, 472, 481, 501, 505, 505, 508, 524, 530, 534, 548, 550, 551, 552, 561, 578, 586, 602, 607, 621, 647], "q = (0, 1/2, 1)": [51, 56, 111, 138, 151, 158, 181, 208, 240, 240, 266, 308, 319, 324, 388, 405, 443, 464, 470, 477, 482, 499, 505, 509, 519, 524, 525, 543, 545, 550, 550, 553, 566, 575, 577, 602, 607, 618, 643]}, "dispersion_cm-1": {"(ζ, 0, 0)": {"ζ = 0": [0, 0, 0, 58, 58, 150, 204, 256, 256, 263, 271, 271, 399, 399, 400, 400, 435, 442, 449, 450, 450, 466, 466, 499, 499, 513, 513, 516, 533, 550, 550, 550, 573, 593, 593, 598, 607, 607, 641], "ζ = 3/4*": [54, 57, 88, 93, 136, 152, 191, 233, 235, 255, 276, 282, 359, 367, 384, 414, 424, 453, 455, 469, 476, 483, 485, 505, 511, 512, 515, 533, 537, 547, 551, 562, 569, 585, 593, 600, 606, 625, 642], "ζ = 3/2": [51, 56, 111, 138, 151, 158, 181, 208, 240, 240, 266, 308, 319, 324, 388, 405, 443, 464, 470, 477, 482, 499, 505, 509, 519, 524, 525, 543, 545, 550, 550, 553, 566, 575, 577, 602, 607, 618, 643]}, "(ζ, ζ, 0)": {"ζ = 0": [0, 0, 0, 58, 58, 150, 204, 256, 256, 263, 271, 271, 399, 399, 400, 400, 435, 442, 449, 450, 450, 466, 466, 499, 499, 513, 513, 516, 533, 550, 550, 550, 573, 593, 593, 598, 607, 607, 641], "ζ = 1/3*": [53, 63, 102, 151, 157, 161, 197, 197, 231, 252, 272, 282, 282, 370, 371, 426, 428, 446, 476, 485, 496, 496, 505, 507, 513, 517, 532, 532, 540, 555, 558, 558, 564, 577, 586, 595, 625, 626, 626], "ζ = 1/2": [51, 56, 111, 138, 151, 158, 181, 208, 240, 240, 266, 308, 319, 324, 388, 405, 443, 464, 470, 477, 482, 499, 505, 509, 519, 524, 525, 543, 545, 550, 550, 553, 566, 575, 577, 602, 607, 618, 643]}, "(0, 0, ζ)": {"ζ = 0": [0, 0, 0, 58, 58, 150, 204, 256, 256, 263, 271, 271, 399, 399, 400, 400, 435, 442, 449, 450, 450, 466, 466, 499, 499, 513, 513, 516, 533, 550, 550, 550, 573, 593, 593, 598, 607, 607, 641], "ζ = 3/4*": [24, 24, 57, 57, 77, 159, 205, 256, 256, 263, 272, 272, 395, 395, 399, 399, 436, 441, 449, 449, 450, 468, 468, 499, 499, 510, 513, 513, 533, 552, 552, 562, 572, 592, 592, 598, 608, 608, 654], "ζ = 3/2": [34, 34, 56, 56, 110, 166, 206, 257, 257, 263, 272, 272, 389, 389, 399, 399, 436, 441, 449, 449, 450, 469, 469, 498, 498, 508, 513, 513, 533, 554, 554, 571, 572, 592, 592, 597, 609, 609, 665]}}, "density_of_states": {"bin_width_cm-1": 40, "percent_of_modes": [0, 6, 3, 4, 4, 4, 7, 3, 2, 5, 4, 9, 15, 14, 11, 7, 1]}, "mean_frequency_cm-1": 406, "mean_frequency_by_element_cm-1": {"Ba": 84, "Ni": 266, "Co": 351, "O": 484}, "debye_temperature_of_the_mean_frequency_K": 779, "widest_gap_cm-1": 0, "zero_point_energy_meV_per_atom": 75.5, "vibrational_free_energy_meV_per_atom": {"50 K": 75, "100 K": 74, "200 K": 67, "298 K": 53, "600 K": -22, "1000 K": -177}, "vibrational_entropy_J_per_K_mol_atoms": {"50 K": 1.4, "100 K": 3.9, "200 K": 10.1, "298 K": 16.3, "600 K": 30.8, "1000 K": 42.8}, "isochoric_heat_capacity_J_per_K_mol_atoms": {"50 K": 2.3, "100 K": 5.5, "200 K": 13.0, "298 K": 17.8, "600 K": 22.8, "1000 K": 24.1}, "isochoric_specific_heat_at_298_K_J_per_g_K": 0.463, "mean_on_site_force_constant_N_per_m": {"Ba": 77, "Ni": 293, "Co": 521, "O": 235}, "rms_displacement_along_one_axis_at_298_K_Å": null, "rms_displacement_along_one_axis_at_0_K_Å": null, "rms_displacement_by_axis_at_298_K_Å": null}, "structure": {"cell": {"a": 5.676, "c": 18.967}, "sites": [["Ba", "3a", 0, 0, 0], ["Ni", "3b", 0, 0, 0.5], ["Co", "9d", 0.5, 0, 0.5], ["O", "6c", 0, 0, 0.2194], ["O", "18h", 0.1564, 0.8436, 0.1159]], "relaxed_in": "r²SCAN+U (U = 2.4 eV on Ni and 2.3 eV on Co)", "starting_structure": "a calculated one, made by putting other elements into a structure from the Materials Project or the Crystallography Open Database and relaxing it with the learned potential PET-OMat"}, "ground_state": {"method": "r²SCAN+U", "program": "dft", "energy_above_hull_meV_per_atom": 51, "magnetic_order": "ferrimagnetic"}, "notes_on_the_results": {"notes": ["No Born charges could be had, so the LO–TO splitting is left out near Γ, and the top of each band of modes may be too low. So may the highest frequency, and any gap between the bands may be too wide or not be real.", "No mode is imaginary at the wavevectors that were calculated. Between them the interpolation dips to 4i cm⁻¹ in a few modes, which is probably its own error.", "The zone's boundary is listed only where a wave doubles the cell. The softest mode there has 51% of its kinetic energy on Co, 34% on O and 14% on Ni, and moves the atoms mostly perpendicular to c.", "The spectrum has no gap wider than 6 cm⁻¹.", "The displacements are unsettled and may be far off, and the sums at 50 to 200 K are less sure than the rest, since they rest on the longest waves, which the interpolation makes too soft.", "The dispersion's lines are in the reciprocal axes of the conventional cell, and run from Γ up to the wave that doubles the primitive cell. A point with * is interpolated, which is least sure for the lowest branches, and can make a real mode imaginary. Here the interpolation may well make the lowest modes too soft. Without the LO–TO splitting, its longitudinal modes may be too low at ζ = 0, and any interpolated point is less sure."]}, "run_times": {"this_property": ["r²SCAN+U single point, 46 runs (spin-polarised): from 18 s (13 atoms, 400 k-points) to 2.7 min (26 atoms, 200 k-points) on 16 vCPUs (AMD EPYC), summing to 83 min.", "PBEsol+U single point, 11 runs (13 atoms, spin-polarised): from 5 s (36 k-points, light settings) to 25 s (4×4×4 k-mesh) on 4 vCPUs (AMD EPYC), summing to 2.4 min.", "PBEsol+U single point (13 atoms, 675 k-points, spin-polarised): 11 s on 16 vCPUs (AMD EPYC).", "PBEsol+U search for the lowest filling of the orbitals, 2 runs (13 atoms, 16 k-points, spin-polarised, light settings): 6 to 28 s each on 4 vCPUs (AMD EPYC).", "PBEsol+U relaxation (13 atoms, 100 k-points, spin-polarised, 5 steps): 21 s on 4 vCPUs (AMD EPYC).", "PBEsol+U single point with band energies, 2 runs (13 atoms, 675 k-points, spin-polarised): 13 s (bands at 30 k-points) and 19 s (bands at 93 k-points) on 16 vCPUs (AMD EPYC).", "phonopy, phonon spectrum and thermal properties from given force constants (13 atoms): 2 s on 4 vCPUs (AMD EPYC).", "phonopy, phonon density of states from given force constants (13 atoms): 1 s on 4 vCPUs (AMD EPYC).", "phonopy, phonon dispersion from given force constants (13 atoms): 2 s on 4 vCPUs (AMD EPYC).", "Together these used 23 vCPU-hours."]}}